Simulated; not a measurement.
{"title": "On α-AlF₃(01-12) with one added AlF₃ unit, Zn(CH₃)₂ hands one CH₃ to one Al atom, and leaves with one of the surface's halogen atoms", "sort": "barrier of a ligand exchange", "process": "A model of a step in thermal atomic layer etching. Materials and reagents are varied systematically, so this pair needn't be a known or workable etch.", "equation": "F* + Zn(CH₃)₂ → CH₃* + ZnF(CH₃)", "notation": "A star marks what is bound to the surface. Each gas is the one written molecule, though some would condense or form dimers, as those of Al and Ga do strongly.", "surface": "α-AlF₃(01-12) with one added AlF₃ unit. The reacting atom is the added Al. It starts with 5 F as neighbours, of which 1 F is terminal. Only paths that hand the ligand to that atom were searched.", "series": [{"series": "On fluorides and fluorinated surfaces, Zn(CH₃)₂ hands one CH₃ to a metal atom, and leaves with one of the surface's halogen atoms", "what_changes": "the surface", "here": "α-AlF₃(01-12) with one added AlF₃ unit"}, {"series": "On surfaces of AlF₃, Zn(CH₃)₂ hands one CH₃ to a metal atom, and leaves with one of the surface's halogen atoms", "what_changes": "the face or the site", "here": "α-AlF₃(01-12) with one added AlF₃ unit"}, {"series": "On α-AlF₃(01-12) with one added AlF₃ unit, a reagent hands one CH₃ to one Al atom, and leaves with one of the surface's halogen atoms", "what_changes": "the reagent", "here": "Zn(CH₃)₂"}, {"series": "On α-AlF₃(01-12) with one added AlF₃ unit, ZnL₂ hands one L to one Al atom, and leaves with one of the surface's halogen atoms", "what_changes": "the ligand L", "here": "CH₃"}], "method": {"slab": "The slab was cut from the crystal, at r²SCAN+rVV10's lattice, as a stoichiometric and nonpolar one whose ending the learned potential PET-MAD chose. Both its sides were relaxed in r²SCAN+rVV10 before its lowest atoms were held. One formula unit was then put on top, in the lowest place that the potential found, as a model of a rough surface. For this record DFT relaxed all but the 56 held atoms of the slab's 196 (Al₄₉F₁₄₇), in a periodic cell of 13.87 by 13.87 Å at 88° (1.92 nm²) that is 30 Å high.", "dft": "Plane-wave PAW DFT, with a cutoff of 570 eV (around which the plane waves fade out), the Γ point alone, Gaussian smearing of 0.02 eV and a dipole correction. Each gas is one molecule in a box, at the same cutoff. Structures were converged on r²SCAN+rVV10's own forces, to 0.03 eV/Å unless a doubt says otherwise, by our optimiser, in which a learned potential only chooses the next point. Each energy is then a single point with a search for lower electronic states, magnetic ones included. The values in HSE06-D3(BJ), rev-vdW-DF2, RPBE and ωB97M-V are such single points on r²SCAN+rVV10's structures, and not those methods' own minima or saddles. RPBE has no dispersion term, so can put a state that dispersion binds, as it does a large adsorbed molecule, far too high.", "search": "Paths were searched with the potential PET-MAD (PET-MAD-S 1.6, learned from r²SCAN without spin), with D3(BJ) added. From 30 choices of reacting atoms it relaxed 329 poses with the bonds half made, tried to climb from 48 of them to saddles, and drove the bonds from 30 other starts, and found 36 paths, repeats included. The choices were of these sorts: Zn goes to a terminal F of the same Al atom; Zn goes to a bridging F of the same Al atom; Zn goes to a bridging F that isn't bonded to that Al atom. 4 of the lowest paths were then tried in the DFT run that was kept. The record gives one that runs downhill from the gas if there is one, and otherwise the lowest, preferring those without side reactions. Each saddle has a negative curvature in DFT, and was followed down on both sides. A lower path, or another reaction altogether, may exist. Any barrier between the gas and the path's start wasn't searched for in DFT. Where a path's products lie above its saddle, it was ranked mostly by their energy in the potential. The potential also searched for deeper bound states, from about 30 starts in which the ligand had already passed.", "zero_point_terms": "They are harmonic, from the vibrations of 15 atoms at and around the reacting bonds, with all the others held.", "warnings": "The optimiser's points go through the program's interface for dynamics, which can warn of a trajectory's energy whenever the search jumps to an unrelated structure. A real change of electronic state at a given structure shows against its single point, and is then listed as a doubt."}, "known_errors": ["This sort missed our check against the temperatures at which chlorosilanes begin to exchange Cl for F on fluoride powders, which tests only an order. Over 14 cases, the path's highest point over the free reagent in r²SCAN+rVV10 put 16 of 22 like pairs (73%) in the measured order, where the mark was 75% and chance gives 50%. No other reagent or sort of surface was tested. Si(CH₃)₄, which doesn't react, lay above SiCl₄ on 5 of the 5 fluorides that have both values, where the mark was 5 of 6. No single step's measured barrier was found.", "A search with twice the effort and another seed led DFT to a highest saddle or a product over 0.1 eV lower in 8 of 28 repeated cases (by up to 1.19 eV), and to another sort of outcome in 3. On bare oxides alone, it found a lower one in 4 of 7. A finer k-mesh changed 14 cases' energies by 0.003 eV on average (0.4% of their mean size), and by at most 0.01.", "Molecules and crystals passed our check of the changes between like cases, against measured or tabulated enthalpies, which include the vibrations that these energies lack. r²SCAN+rVV10's mean errors, with their shares of the enthalpies' mean size, were 0.17 eV (5%) for 19 sublimations of halides, 0.10 eV (9%) for 13 gaseous dimers and adducts, 0.31 eV (33%) for 9 gas reactions that each exchange two to four F for Cl (half of it from InF₃ alone) and 0.33 eV (35%) for 4 reactions that form gaseous acetylacetonates. In the first two groups its values mostly lie above the enthalpies. On r²SCAN+rVV10's structures the four shares were 4, 8, 50 and 52% in HSE06-D3(BJ); 11, 10, 39 and 46% in rev-vdW-DF2; 43, 42, 41 and 53% in RPBE; 4, 5, 35 and 24% in ωB97M-V.", "Energies are electronic ones, extrapolated to no smearing, with no zero-point, thermal or entropy terms and no spin–orbit coupling. They hold for this slab and coverage, and the slab's size wasn't varied for this case."], "reacting_bonds": {"site_and_mechanism": "Zn goes to a terminal F of the same Al atom", "bonds_to_form": ["C202–Al193", "Zn197–F195"], "bonds_to_break": ["Zn197–C202"], "bonds_free_to_break_or_stay": ["F195–Al193"]}, "outcome": "Two saddles were found on the path. This path's largest rise is from the path's start to the products apart. Off this path, a larger rise is the leaving molecule's desorption (with any later settling of the surface), after the exchange, from the most strongly bound state that a separate search found.", "values": [{"quantity": "barrier", "definition": "The energy of saddle 2 less that of the path's start. It's the path's largest rise from a minimum to a later saddle.", "eV": {"r²SCAN+rVV10": 1.44, "HSE06-D3(BJ)": 1.36, "rev-vdW-DF2": 1.19, "RPBE": 0.55, "ωB97M-V": 1.38}, "agreement": "The slab's 4 methods with dispersion span 0.25 eV, or 17% of r²SCAN+rVV10's value.", "zero_point_term_to_add_eV": {"r²SCAN+rVV10": -0.03}}, {"quantity": "saddle's energy from the gas", "definition": "The energy of saddle 2 less that of the reactants apart. It's negative where the saddle lies below the gas's level.", "eV": {"r²SCAN+rVV10": 0.37, "HSE06-D3(BJ)": 0.44, "rev-vdW-DF2": 0.52, "RPBE": 0.91, "ωB97M-V": 0.42}, "agreement": "The slab's 4 methods with dispersion agree on the sign, and span 0.15 eV, or 41% of r²SCAN+rVV10's value. RPBE, without dispersion, has the same sign as r²SCAN+rVV10.", "zero_point_term_to_add_eV": {"r²SCAN+rVV10": 0.03}}, {"quantity": "reverse barrier", "definition": "The energy of saddle 2 less that of the path's end. It's the largest such rise on the way back from the path's end.", "eV": {"r²SCAN+rVV10": 1.24, "HSE06-D3(BJ)": 1.26, "rev-vdW-DF2": 1.21, "RPBE": 1.07, "ωB97M-V": 1.3}, "agreement": "The slab's 4 methods with dispersion span 0.09 eV, or 7% of r²SCAN+rVV10's value.", "zero_point_term_to_add_eV": {"r²SCAN+rVV10": 0.0}}, {"quantity": "largest rise", "definition": "Each method's own largest rise from one state to a later one, between the reactants and the products, among the path's states that it calculated. In r²SCAN+rVV10 it's from the path's start to the products apart.", "eV": {"r²SCAN+rVV10": 1.76, "HSE06-D3(BJ)": 1.56, "rev-vdW-DF2": 1.28, "RPBE": 0.91, "ωB97M-V": 1.62}, "agreement": "The slab's 4 methods with dispersion span 0.48 eV, or 27% of r²SCAN+rVV10's value.", "zero_point_term_to_add_eV": {"r²SCAN+rVV10": -0.05}}, {"quantity": "adsorption energy", "definition": "The energy of the path's start less that of the reactants apart. It's negative where the gas binds. That state is a chemically bound adduct, with Zn197–F179 formed. Only places near the reacting sites were searched.", "eV": {"r²SCAN+rVV10": -1.07, "HSE06-D3(BJ)": -0.92, "rev-vdW-DF2": -0.67, "RPBE": 0.36, "ωB97M-V": -0.96}, "agreement": "The slab's 4 methods with dispersion agree on the sign, and span 0.40 eV, or 37% of r²SCAN+rVV10's value. RPBE, without dispersion, has the opposite sign to r²SCAN+rVV10.", "zero_point_term_to_add_eV": {"r²SCAN+rVV10": 0.06}}, {"quantity": "reaction energy", "definition": "The energy of the products apart less that of the reactants apart. It's negative where the step releases energy. The surface after was relaxed from this path's end, and may not be in its lowest form.", "eV": {"r²SCAN+rVV10": 0.69, "HSE06-D3(BJ)": 0.64, "rev-vdW-DF2": 0.59, "RPBE": 0.58, "ωB97M-V": 0.66}, "agreement": "The slab's 4 methods with dispersion agree on the sign, and span 0.10 eV, or 14% of r²SCAN+rVV10's value. RPBE, without dispersion, has the same sign as r²SCAN+rVV10.", "zero_point_term_to_add_eV": {"r²SCAN+rVV10": 0.0}}, {"quantity": "reaction energy before anything leaves", "definition": "The energy of the path's end less that of the reactants apart.", "eV": {"r²SCAN+rVV10": -0.88, "HSE06-D3(BJ)": -0.83, "rev-vdW-DF2": -0.69, "RPBE": -0.15, "ωB97M-V": -0.88}, "agreement": "The slab's 4 methods with dispersion agree on the sign, and span 0.19 eV, or 22% of r²SCAN+rVV10's value. RPBE, without dispersion, has the same sign as r²SCAN+rVV10.", "zero_point_term_to_add_eV": {"r²SCAN+rVV10": 0.03}}, {"quantity": "desorption energy of what leaves", "definition": "The energy of the products apart less that of the path's end. It includes the surface's relaxation afterwards, and no barrier to it was searched for.", "eV": {"r²SCAN+rVV10": 1.56, "HSE06-D3(BJ)": 1.46, "rev-vdW-DF2": 1.28, "RPBE": 0.73, "ωB97M-V": 1.54}, "agreement": "The slab's 4 methods with dispersion agree on the sign, and span 0.28 eV, or 18% of r²SCAN+rVV10's value. RPBE, without dispersion, has the same sign as r²SCAN+rVV10.", "zero_point_term_to_add_eV": {"r²SCAN+rVV10": -0.03}}, {"quantity": "energy of the deepest bound state that a separate search found", "definition": "From the reactants apart. The potential proposed it, and DFT relaxed it. The way into it wasn't calculated. In it the exchange is done, and the molecule that is to leave is still adsorbed. It has the bonds Al42–F195 1.77, F179–Zn197 2.03, Al193–C202 1.92, F195–Zn197 1.90 and Zn197–C198 1.90 Å.", "eV": {"r²SCAN+rVV10": -1.8, "HSE06-D3(BJ)": -1.7, "rev-vdW-DF2": -1.46, "RPBE": -0.72, "ωB97M-V": -1.77}, "agreement": "The slab's 4 methods with dispersion agree on the sign, and span 0.34 eV, or 19% of r²SCAN+rVV10's value. RPBE, without dispersion, has the same sign as r²SCAN+rVV10."}, {"quantity": "rise from that state", "definition": "The energy of the leaving gas and the surface after the step, less that state's. It is the leaving molecule's desorption (with any later settling of the surface), after the exchange, from the most strongly bound state that a separate search found. It matters only if the molecule reaches that state. The other values count from the path's own states.", "eV": {"r²SCAN+rVV10": 2.49, "HSE06-D3(BJ)": 2.33, "rev-vdW-DF2": 2.06, "RPBE": 1.3, "ωB97M-V": 2.42}, "agreement": "The slab's 4 methods with dispersion span 0.43 eV, or 17% of r²SCAN+rVV10's value."}], "rate_constants": {"about": "log₁₀ of rates in s⁻¹ over one saddle at one site, by harmonic transition-state theory. Each takes its method's energies, and r²SCAN+rVV10's quantum vibrations of the atoms that the zero-point terms cover, with those under 50 cm⁻¹ raised to that. The spread is that of the methods with dispersion. It isn't the whole error, since tunnelling, other paths, anharmonic motion and the other atoms' entropy are left out. None is given where a barrier is too low for the theory, or from a molecule that the method binds by under 3kT. They haven't been checked against measurements, and aren't rates of growth or etching.", "tables": [{"of": "From the gas over saddle 2. It's for a free site and an ideal gas at 1 Torr, and holds while adsorbed molecules mostly desorb again. None is given where they would mostly fill the site. The products lie above this saddle, so the whole step can be far slower.", "rates": [{"celsius": 150, "log10_per_second": {"r²SCAN+rVV10": -3.6, "HSE06-D3(BJ)": -4.4, "rev-vdW-DF2": -5.4, "RPBE": -10.0, "ωB97M-V": -4.1}, "spread_in_decades": 1.8}, {"celsius": 250, "log10_per_second": {"r²SCAN+rVV10": -2.5, "HSE06-D3(BJ)": -3.2, "rev-vdW-DF2": -4.0, "RPBE": -7.8, "ωB97M-V": -3.0}, "spread_in_decades": 1.5}, {"celsius": 350, "log10_per_second": {"r²SCAN+rVV10": -1.8, "HSE06-D3(BJ)": -2.4, "rev-vdW-DF2": -3.1, "RPBE": -6.2, "ωB97M-V": -2.2}, "spread_in_decades": 1.3}]}, {"of": "From the path's start over saddle 2. The molecule can desorb instead, so this doesn't rank gases by how readily they react. The products lie above this saddle, so the whole step can be far slower.", "rates": [{"celsius": 150, "log10_per_second": {"r²SCAN+rVV10": -3.2, "HSE06-D3(BJ)": -2.3, "rev-vdW-DF2": -0.2, "RPBE": null, "ωB97M-V": -2.5}, "spread_in_decades": 3.0}, {"celsius": 250, "log10_per_second": {"r²SCAN+rVV10": 0.1, "HSE06-D3(BJ)": 0.8, "rev-vdW-DF2": 2.5, "RPBE": null, "ωB97M-V": 0.6}, "spread_in_decades": 2.4}, {"celsius": 350, "log10_per_second": {"r²SCAN+rVV10": 2.3, "HSE06-D3(BJ)": 2.9, "rev-vdW-DF2": 4.3, "RPBE": null, "ωB97M-V": 2.8}, "spread_in_decades": 2.0}]}, {"of": "Backwards from the path's end over saddle 2. The molecule can desorb instead, so this doesn't rank gases by how readily they react.", "rates": [{"celsius": 150, "log10_per_second": {"r²SCAN+rVV10": -2.7, "HSE06-D3(BJ)": -3.0, "rev-vdW-DF2": -2.3, "RPBE": -0.6, "ωB97M-V": -3.4}, "spread_in_decades": 1.1}, {"celsius": 250, "log10_per_second": {"r²SCAN+rVV10": 0.1, "HSE06-D3(BJ)": -0.1, "rev-vdW-DF2": 0.4, "RPBE": 1.8, "ωB97M-V": -0.4}, "spread_in_decades": 0.8}, {"celsius": 350, "log10_per_second": {"r²SCAN+rVV10": 2.0, "HSE06-D3(BJ)": 1.8, "rev-vdW-DF2": 2.3, "RPBE": 3.4, "ωB97M-V": 1.6}, "spread_in_decades": 0.7}]}]}, "notes": ["Where two minima follow each other on the path, the saddle between them wasn't located. They can differ in conformation or in bonding."], "states": {"about": "All of these are r²SCAN+rVV10's, unless a key names another method. An atom's number is its place in the cell, and a bonded neighbour is any atom within about 1.3 times the sum of the covalent radii, which at a saddle can be a mere contact. Energies count from the surface before the step, with any arriving gas far away. An imaginary wavenumber is from DFT's curvature along a direction that the optimiser's model gave, so its size is a lower limit. Stiff vibrations are the harmonic ones above 1300 cm⁻¹, of the atoms around the reacting bonds alone. A slab's gap and edges are those of the whole thin slab at its k-points, surface states and underside included, so they aren't the material's own. Where a molecule has no bound empty level, its LUMO is a state of its box. The dipole is the whole cell's, and is positive where its positive end is on top. A bond is called parted once it's over a fifth longer than at first, so its atoms can still be bonded neighbours.", "in_order": [{"state": "the surface before the step", "is": "a minimum", "lengths_Å": {"F195–Al193": 1.63}, "bonded_neighbours_Å": {"Al193": "F195 1.63, F181 1.83, F196 1.84, F194 1.84, F183 1.85", "F195": "Al193 1.63"}, "bader_charges_e": {"Al193": 2.64, "F195": -0.86}, "gap_eV": {"r²SCAN+rVV10": 6.67, "HSE06-D3(BJ)": 8.11}, "band_edges_from_the_vacuum_eV": {"r²SCAN+rVV10": {"highest_filled": -9.94, "lowest_empty": -3.27}, "HSE06-D3(BJ)": {"highest_filled": -11.13, "lowest_empty": -3.02}}, "dipole_e_Å": 0.18}, {"state": "the arriving gas", "is": "a molecule of ZnC₂H₆", "lengths_Å": {"Zn197–C202": 1.91}, "bonded_neighbours_Å": {"Zn197": "C202 1.91, C198 1.91", "C202": "H204 1.09, H203 1.09, H205 1.09, Zn197 1.91"}, "bader_charges_e": {"Zn197": 0.8, "C202": -0.37}, "homo_lumo_gap_eV": {"r²SCAN+rVV10": 5.91, "HSE06-D3(BJ)": 6.18}}, {"state": "the path's start", "is": "a minimum", "energy_eV": -1.07, "lengths_Å": {"C202–Al193": 5.8, "Zn197–F195": 5.02, "Zn197–C202": 2.03, "F195–Al193": 1.63}, "bonded_neighbours_Å": {"Al193": "F195 1.63, F181 1.82, F196 1.84, F194 1.85, F183 1.85", "F195": "Al193 1.63", "Zn197": "C198 1.92, C202 2.03, F179 2.10", "C202": "H205 1.10, H204 1.10, H203 1.11, Zn197 2.03, Al17 2.12"}, "bader_charges_e": {"Al193": 2.64, "F195": -0.86, "Zn197": 1.01, "C202": -0.82, "sum over the atoms from the gas": 0.09}, "gap_eV": {"r²SCAN+rVV10": 4.92, "HSE06-D3(BJ)": 5.73}, "dipole_e_Å": 0.76, "other_bonds_since_the_reactants": "Al17–C202 and F179–Zn197 formed"}, {"state": "intermediate 1", "is": "a minimum", "energy_eV": -1.06, "lengths_Å": {"C202–Al193": 5.75, "Zn197–F195": 5.01, "Zn197–C202": 2.03, "F195–Al193": 1.63}, "other_bonds_since_the_reactants": "Al17–C202 and F179–Zn197 formed"}, {"state": "saddle 1", "is": "a saddle", "energy_eV": -0.89, "lengths_Å": {"C202–Al193": 5.43, "Zn197–F195": 4.94, "Zn197–C202": 1.95, "F195–Al193": 1.63}, "angles_deg": {"Zn197–C202–Al193": 64, "F195–Al193–C202": 83, "C202–Zn197–F195": 96, "Al193–F195–Zn197": 80}, "imaginary_wavenumber_per_cm": 35, "bonded_neighbours_Å": {"Al193": "F195 1.63, F181 1.83, F196 1.84, F194 1.84, F183 1.85", "F195": "Al193 1.63", "Zn197": "C198 1.94, C202 1.95, F179 2.18", "C202": "H204 1.09, H205 1.10, H203 1.12, Zn197 1.95"}, "bader_charges_e": {"Al193": 2.64, "F195": -0.86, "Zn197": 0.94, "C202": -0.4}, "gap_eV": {"r²SCAN+rVV10": 4.57, "HSE06-D3(BJ)": 5.35}, "dipole_e_Å": 0.61, "other_bonds_since_the_reactants": "F179–Zn197 formed"}, {"state": "intermediate 2", "is": "a minimum", "energy_eV": -0.9, "lengths_Å": {"C202–Al193": 5.15, "Zn197–F195": 4.92, "Zn197–C202": 1.94, "F195–Al193": 1.63}, "other_bonds_since_the_reactants": "F179–Zn197 formed"}, {"state": "saddle 2", "is": "a saddle", "energy_eV": 0.37, "lengths_Å": {"C202–Al193": 2.2, "Zn197–F195": 2.11, "Zn197–C202": 2.05, "F195–Al193": 1.72}, "angles_deg": {"Zn197–C202–Al193": 79, "F195–Al193–C202": 86, "C202–Zn197–F195": 81, "Al193–F195–Zn197": 90}, "imaginary_wavenumber_per_cm": 93, "bonded_neighbours_Å": {"Al193": "F195 1.72, F181 1.84, F183 1.86, F196 1.89, F194 2.32, C202 2.20", "F195": "Al193 1.72, Zn197 2.11", "Zn197": "C198 1.90, C202 2.05, F195 2.11", "C202": "H203 1.09, H204 1.10, H205 1.11, Zn197 2.05, Al193 2.20"}, "bader_charges_e": {"Al193": 2.62, "F195": -0.85, "Zn197": 0.95, "C202": -0.67}, "gap_eV": {"r²SCAN+rVV10": 5.09, "HSE06-D3(BJ)": 5.87}, "dipole_e_Å": 1.23, "other_bonds_since_the_reactants": "Al193–F194 parted"}, {"state": "intermediate 3", "is": "a minimum", "energy_eV": -0.83, "lengths_Å": {"C202–Al193": 1.93, "Zn197–F195": 1.99, "Zn197–C202": 4.45, "F195–Al193": 1.75}, "other_bonds_since_the_reactants": "F194–Zn197 formed, and Al193–F194 parted"}, {"state": "the path's end", "is": "a minimum", "energy_eV": -0.88, "lengths_Å": {"C202–Al193": 1.93, "Zn197–F195": 1.99, "Zn197–C202": 4.72, "F195–Al193": 1.75}, "bonded_neighbours_Å": {"Al193": "F195 1.75, F196 1.86, F181 1.92, F183 1.93, C202 1.93", "F195": "Al193 1.75, Zn197 1.99", "Zn197": "C198 1.90, F194 1.93, F195 1.99", "C202": "H203 1.09, H205 1.09, H204 1.09, Al193 1.93"}, "bader_charges_e": {"Al193": 2.56, "F195": -0.86, "Zn197": 1.09, "C202": -0.74}, "gap_eV": {"r²SCAN+rVV10": 4.8, "HSE06-D3(BJ)": 5.67}, "dipole_e_Å": 0.86, "other_bonds_since_the_reactants": "F194–Zn197 formed, and Al193–F194 parted"}, {"state": "the surface after the step", "is": "a minimum", "lengths_Å": {"C202–Al193": 1.91}, "stiff_vibrations_per_cm": [1449, 1451, 3028, 3104, 3107], "bonded_neighbours_Å": {"Al193": "F181 1.85, F196 1.88, F194 1.88, F183 1.89, C202 1.91", "C202": "H204 1.09, H205 1.09, H203 1.09, Al193 1.91"}, "bader_charges_e": {"Al193": 2.55, "C202": -0.77}, "gap_eV": {"r²SCAN+rVV10": 5.41, "HSE06-D3(BJ)": 6.39}, "band_edges_from_the_vacuum_eV": {"r²SCAN+rVV10": {"highest_filled": -8.26, "lowest_empty": -2.85}, "HSE06-D3(BJ)": {"highest_filled": -8.99, "lowest_empty": -2.6}}, "dipole_e_Å": 0.63}, {"state": "the leaving gas", "is": "a molecule of ZnCH₃F", "lengths_Å": {"Zn197–F195": 1.73}, "stiff_vibrations_per_cm": [1452, 1453, 3040, 3124, 3125], "bonded_neighbours_Å": {"F195": "Zn197 1.73", "Zn197": "F195 1.73, C198 1.89"}, "bader_charges_e": {"F195": -0.72, "Zn197": 1.01}, "homo_lumo_gap_eV": {"r²SCAN+rVV10": 6.91, "HSE06-D3(BJ)": 7.41}}]}, "structures": {"about": "Positions in Å of the reacting groups and the atoms that hold them, with the vacuum along +z. The minima and saddles are r²SCAN+rVV10's. The slab is periodic in its plane, so two bonded atoms may be printed a cell apart.", "the path's start": "Al17 7.40 0.34 14.86; F179 6.97 -2.73 16.53; F181 3.48 0.85 16.35; F183 1.03 3.38 16.58; Al193 2.29 2.08 16.96; F194 1.07 0.82 16.39; F195 2.34 2.02 18.59; F196 3.59 3.27 16.41; Zn197 6.18 -0.95 17.31; C198 4.61 -1.34 18.33; H199 4.21 -0.45 18.82; H200 3.82 -1.76 17.70; H201 4.85 -2.08 19.10; C202 7.79 0.24 16.95; H203 8.20 -0.51 17.65; H204 8.77 0.63 16.65; H205 7.40 1.08 17.54", "saddle 1": "Al17 7.33 0.37 14.70; F179 7.09 -2.83 16.55; F181 3.49 0.85 16.35; F183 1.03 3.38 16.58; Al193 2.29 2.08 16.96; F194 1.07 0.83 16.39; F195 2.35 2.02 18.59; F196 3.59 3.27 16.40; Zn197 5.90 -1.22 17.43; C198 4.32 -2.32 17.64; H199 3.36 -1.81 17.56; H200 4.34 -3.16 16.92; H201 4.33 -2.84 18.61; C202 7.34 0.10 17.33; H203 8.12 0.00 16.55; H204 7.06 1.15 17.41; H205 8.00 -0.10 18.18", "saddle 2": "Al17 7.31 0.41 14.54; F179 6.90 -2.66 16.52; F181 3.49 0.89 16.44; F183 1.18 3.35 16.62; Al193 2.48 2.18 17.26; F194 1.06 0.59 16.33; F195 1.51 1.54 18.52; F196 3.67 3.31 16.33; Zn197 3.25 1.09 19.62; C198 3.33 -0.49 20.69; H199 2.75 -0.34 21.61; H200 2.88 -1.32 20.14; H201 4.35 -0.75 20.96; C202 3.81 2.90 18.86; H203 4.83 3.01 18.49; H204 3.27 3.82 18.59; H205 3.86 3.06 19.95", "the path's end": "Al17 7.30 0.43 14.56; F179 6.90 -2.65 16.52; F181 3.39 1.09 16.41; F183 1.32 3.63 16.64; Al193 2.71 2.55 17.44; F194 0.94 -0.17 16.26; F195 1.40 1.53 18.01; F196 3.90 3.48 16.35; Zn197 0.10 0.02 17.99; C198 -1.25 -0.56 19.20; H199 -2.19 -0.09 18.90; H200 -1.35 -1.64 19.14; H201 -1.00 -0.27 20.22; C202 3.51 3.08 19.11; H203 4.49 3.56 18.99; H204 2.87 3.79 19.63; H205 3.63 2.23 19.78", "the deeper bound state": "Al42 3.75 -3.15 14.72; F179 6.87 -2.68 16.48; F181 3.51 0.84 16.37; F183 1.03 3.38 16.58; Al193 2.30 2.07 17.05; F194 1.07 0.82 16.40; F195 4.24 -3.37 16.41; F196 3.59 3.27 16.40; Zn197 5.22 -2.23 17.57; C198 5.27 -0.99 19.01; H199 5.13 -1.50 19.96; H200 6.23 -0.48 19.02; H201 4.47 -0.25 18.89; C202 2.39 1.99 18.96; H203 3.39 2.22 19.32; H204 1.70 2.70 19.43; H205 2.13 1.00 19.33"}, "run_times": ["search for a molecule's low forms with the learned potential OrbMol-v2, 2 runs (6 to 9 atoms): 13 to 14 s each on 8 vCPUs (AMD EPYC, Intel Xeon).", "search for the step's paths with the learned potential PET-MAD and D3(BJ), 2 runs (205 atoms): 8,273 to 9,079 s each on 16 vCPUs (AMD EPYC, Intel Xeon).", "r²SCAN+rVV10 relaxation, with the learned potential PET-MAD choosing the steps, 17 runs (196 to 205 atoms): 115 to 1,178 s each on 16 vCPUs (AMD EPYC, AMD EPYC 9755, Intel Xeon, Intel Xeon 6975P-C).", "r²SCAN+rVV10 single point, with a search for lower electronic states, 24 runs (196 to 205 atoms): 101 to 340 s each on 16 vCPUs (AMD EPYC, AMD EPYC 9755, Intel Xeon, Intel Xeon 6975P-C, Intel Xeon Platinum 8488C).", "r²SCAN+rVV10 relaxation of a molecule in the DFT code, with the learned potential PET-MAD choosing the steps, 4 runs (6 to 9 atoms): 24 to 112 s each on 8 vCPUs (AMD EPYC, AMD EPYC 9755, Intel Xeon).", "r²SCAN+rVV10 single point of a molecule in the DFT code, with a search for lower electronic states, 6 runs (6 to 9 atoms): 26 to 103 s each on 8 vCPUs (AMD EPYC, AMD EPYC 9755, Intel Xeon).", "r²SCAN+rVV10 search for saddles and their ends in the DFT code, with the learned potential PET-MAD choosing the steps, 2 runs (205 atoms): 7,266 to 14,290 s each on 16 vCPUs (AMD EPYC).", "search for the lowest product with the learned potential PET-MAD and D3(BJ) (205 atoms): 836 s on 16 vCPUs (AMD EPYC).", "rev-vdW-DF2 single point of a molecule in the DFT code, with a search for lower electronic states, 5 runs (6 to 9 atoms): 17 to 35 s each on 8 vCPUs (AMD EPYC, AMD EPYC 9755, Intel Xeon).", "RPBE single point of a molecule in the DFT code, with a search for lower electronic states, 5 runs (6 to 9 atoms): 13 to 90 s each on 8 vCPUs (AMD EPYC, AMD EPYC 9755, Intel Xeon).", "HSE06-D3(BJ) single point of a molecule in the DFT code, with a search for lower electronic states, 5 runs (6 to 9 atoms): 33 to 40 s each on 8 vCPUs (AMD EPYC, AMD EPYC 9755).", "ωB97M-V single point of a molecule in the DFT code, with a search for lower electronic states, 3 runs (6 to 9 atoms): 96 to 161 s each on 8 vCPUs (AMD EPYC 9755, Intel Xeon).", "rev-vdW-DF2 single point, with a search for lower electronic states, 7 runs (196 to 205 atoms): 75 to 152 s each on 16 vCPUs (AMD EPYC, AMD EPYC 9755, Intel Xeon 6975P-C).", "RPBE single point, with a search for lower electronic states, 7 runs (196 to 205 atoms): 69 to 138 s each on 16 vCPUs (AMD EPYC, AMD EPYC 9755, Intel Xeon).", "HSE06-D3(BJ) single point, with a search for lower electronic states, 4 runs (196 to 199 atoms): 17 to 22 s each on one H200.", "ωB97M-V single point, with a search for lower electronic states, 3 runs (196 to 199 atoms): 41 to 60 s each on one H200.", "HSE06-D3(BJ) single point, with a search for lower electronic states, 3 runs (199 to 205 atoms): 20 to 33 s each on one H100.", "ωB97M-V single point, with a search for lower electronic states, 4 runs (196 to 205 atoms): 44 to 58 s each on one H100.", "r²SCAN+rVV10 force constants by finite differences in the DFT code, 9 runs (196 to 205 atoms): 732 to 4,754 s each on 16 vCPUs (AMD EPYC, AMD EPYC 9755, Intel Xeon, Intel Xeon 6975P-C, Intel Xeon Platinum 8259CL).", "r²SCAN+rVV10 force constants by finite differences in the DFT code, 3 runs (6 to 9 atoms): 254 to 322 s each on 8 vCPUs (AMD EPYC 9755, Intel Xeon).", "rev-vdW-DF2 single points on 5 structures in the DFT code, with a search for lower electronic states (205 atoms): 832 s on 16 vCPUs (AMD EPYC 9755).", "RPBE single points on 5 structures in the DFT code, with a search for lower electronic states (205 atoms): 626 s on 16 vCPUs (AMD EPYC 9755).", "HSE06-D3(BJ) single points on 5 structures in the DFT code, with a search for lower electronic states (205 atoms): 105 s on one H100.", "ωB97M-V single points on 5 structures in the DFT code, with a search for lower electronic states (205 atoms): 244 s on one H100.", "search for bound states with the learned potential PET-MAD and D3(BJ) (205 atoms): 432 s on 16 vCPUs (Intel Xeon).", "search for low forms with the learned potential PET-MAD and D3(BJ) (199 atoms): 2,636 s on 16 vCPUs (Intel Xeon).", "r²SCAN+rVV10 relaxation of a molecule in the DFT code, with the learned potential OrbMol-v2 choosing the steps, 2 runs (6 to 9 atoms): 19 to 20 s each on 16 vCPUs (AMD EPYC).", "a run of the DFT code that needed more memory, 2 runs (6 to 9 atoms): 49 to 50 s each on 8 vCPUs (AMD EPYC).", "ωB97M-V single point of a molecule in the DFT code, with a search for lower electronic states, 2 runs (6 to 9 atoms): 17 to 18 s each on one H200."]}